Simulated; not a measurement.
{"formula": "CaPtZn", "space_group": "P-62m", "property": "electric field gradients and quadrupole couplings", "method": {"name": "r²SCAN", "program": "dft", "known_error": "These runs use's own PAW data, which differ from the ground state's."}, "notes": ["The gradients are for atoms at rest. Vzz is the tensor's principal value of largest size. A coupling is the size of eQVzz/h, for the isotope's tabulated quadrupole moment Q (Stone, IAEA, INDC(NDS)-0833, 2021). A site's number counts its element's sites in the structure's order.", "Spin–orbit coupling is left out, which can move the gradients at and beside Pt. In our tests it moved some heavy elements' by next to nothing, and Bi's in Bi₂Se₃ by over half."], "caution": "Some of these results are doubtful; see the notes after them.", "structure": {"cell": {"a": 7.038, "c": 4.105}, "sites": [["Ca", "3f", 0.4144, 0, 0], ["Pt", "1a", 0, 0, 0], ["Pt", "2d", "1/3", "2/3", 0.5], ["Zn", "3g", 0.759, 0, 0.5]], "relaxed_in": "r²SCAN", "starting_structure": "a calculated one from the Open Quantum Materials Database"}, "values": {"sites": {"Ca": {"Vzz_1e21_V_per_m2": -1.45, "asymmetry": 0.06, "isotope": "43Ca", "quadrupole_coupling_size_MHz": 1.43, "highest_NQR_line_MHz": 0.307}, "Pt1": {"Vzz_1e21_V_per_m2": -7.66, "asymmetry": 0.0, "Vzz_axis": "along c"}, "Pt2": {"Vzz_1e21_V_per_m2": 22.4, "asymmetry": 0.0, "Vzz_axis": "along c"}, "Zn": {"Vzz_1e21_V_per_m2": 2.02, "asymmetry": 0.9, "isotope": "67Zn", "quadrupole_coupling_size_MHz": 5.96, "highest_NQR_line_MHz": 1.6}}}, "ground_state": {"method": "r²SCAN", "program": "dft", "energy_above_hull_meV_per_atom": 40, "magnetic_order": "none"}, "notes_on_the_results": {"notes": ["At Pt1, a coarser mesh of k-points changes the gradient by 14%.", "By Löwdin's projections in the DFT code, Pt1's d orbitals hold 9.34 electrons, and dxy + dx²−y² − (dxz + dyz)/2 − dz² is +0.02, with z along the axis of Vzz; Pt2's d orbitals hold 9.30 electrons, and dxy + dx²−y² − (dxz + dyz)/2 − dz² is 0.00, with z along the axis of Vzz. These counts move charge from anions to cations, so they compare only between sites with like neighbours, and to about 0.03 electron. A positive imbalance makes Vzz more positive, but uneven p orbitals, which aren't counted, often outweigh it.", "The gradient at Pt1 and Pt2 is what is left of large parts that cancel.", "At Ca and Zn, a coarser mesh of k-points may change the gradient by up to a quarter, or by 0.04 × 10²¹ V/m² where it is small.", "We haven't compared a gradient at Pt1 and Pt2 with measurement, so the known error doesn't cover it.", "Where the asymmetry is near 1, Vzz's sign and axis say little.", "The remaining notes are on the crystal's structure and ground state.", "The crystal lies 40 meV per atom above another structure of this formula, one built by analogy with a form of CaPdZn, in space group Pnma."]}, "run_times": {"this_property": ["r²SCAN single point with electric field gradients (9 atoms, 2,880 k-points): 1.9 min on 4 vCPUs (Intel Xeon).", "r²SCAN single point with electric field gradients on a coarser k-mesh as a check (9 atoms, 1,296 k-points): 45 s on 4 vCPUs (Intel Xeon).", "r²SCAN single point (9 atoms, 588 k-points): 26 s on 4 vCPUs (AMD EPYC).", "Together these used 12 vCPU-minutes."]}}